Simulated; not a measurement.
{"formula": "NaNpI4", "space_group": "C2/m", "property": "refractive index and optical absorption", "method": {"name": "r²SCAN+rVV10 by independent particles, moved to HSE06's gap, without excitons, local fields, phonons or spin–orbit coupling", "program": "dft", "known_error": "We have no test on magnets, and in our tests on 54 other crystals with direct gaps over 1.2 eV, it missed the refractive index measured below the gap by 3% on average."}, "notes": ["Spin–orbit coupling, which is left out, splits a partly filled f shell, and may change the gap and this spectrum markedly.", "The onsets share the error of HSE06's gap. We have no test on such magnets, and in our tests on four magnetic dioxides of actinides HSE06 missed the measured gap by 0.3 eV on average.", "Coordinates of k are in the reciprocal axes of the conventional cell.", "The remaining notes are on the crystal's structure and ground state.", "A partly filled 5f shell has several states in r²SCAN, and a calculation can end in one that is up to 0.1 eV per atom above the lowest, with another gap and another ranking of the magnetic orders.", "The ground state's moments on neptunium are the spins alone, without the orbital moments that spin–orbit coupling brings. The real moments on neptunium, and their order, may be quite different, or they may vanish.", "r²SCAN puts the filled 5f levels of neptunium too high and the empty ones too low, so the real gap may be much wider than r²SCAN's, as it was by 1.5 to 2 eV in our tests of three dioxides.", "With spin–orbit coupling a gap in r²SCAN+rVV10 is usually too narrow, so it needn't be nearer the real one than the gap without.", "r²SCAN+rVV10 can choose the wrong magnetic order, or give one to a crystal that really has none."], "caution": "The crystal's structure or ground state is in some doubt; see the notes after the results.", "values": {"refractive_index_at_long_wavelengths": 2.02, "electronic_permittivity": 4.08, "refractive_index_at_589_nm": 2.13, "refractive_index_at_589_nm_by_polarisation": {"at 3° from a": 2.02, "nearly perpendicular to the ab plane": 2.12, "along b": 2.24}, "birefringence_at_long_wavelengths": 0.109, "birefringence_at_589_nm": 0.214, "abbe_number": null, "onset_of_direct_absorption_at_1_per_μm_eV": 2.69, "onset_above_band_gap_eV": 0.11, "onset_of_direct_absorption_at_10_per_μm_eV": 2.71, "direct_absorption_at_589_nm_per_μm": 0, "efficiency_of_an_ideal_solar_cell_0.5_μm_thick_by_direct_absorption_percent": 8.0}, "structure": {"cell": {"a": 15.88, "b": 4.537, "c": 7.765, "beta": 118.83}, "sites": [["Na", "2a", 0, 0, 0], ["Np", "2d", 0, 0.5, 0.5], ["I", "4i", 0.1312, 0, 0.4734], ["I", "4i", 0.3752, 0, 0.0507]], "relaxed_in": "r²SCAN+rVV10", "starting_structure": "a calculated one from the Alexandria database"}, "ground_state": {"method": "r²SCAN+rVV10", "program": "dft", "energy_above_hull_meV_per_atom": 43, "magnetic_order": "ferromagnetic", "kind_of_order_is_decided_in_this_method": false}, "notes_on_the_results": {"notes": ["Every transition is moved up by 0.93 eV, which makes the least direct gap 2.69 eV, as in HSE06. The band gap in HSE06 is 2.58 eV, and without phonons nothing is absorbed between the two.", "The transition across r²SCAN+rVV10's least direct gap, at the zone-boundary point k = (1, 0, 0), is allowed: its Kane energy 2|p|²/m is 1.17 eV, as a mean over polarisations.", "Some polarisation reaches 1 per μm at 2.69 eV, and at 3.73 eV all of them do, a spread of 1.04 eV. The first polarisation lies along b and the last at 48° from c, 90° apart. In between, the strongest absorption falls back to 1.6 per μm, at 3.54 eV.", "Up to 10 eV, the mean ε₂, smoothed by 0.1 eV, has 5 peaks, of which the lowest in energy and the most prominent are 1.5 at 2.8 eV, 1.5 at 4.1 eV, 4.6 at 6.1 eV and 7.1 at 8.0 eV.", "The mean index rises by 0.1770 from 656 to 486 nm, for an Abbe number of 6.4, which doesn't count, since the crystal absorbs at or near those wavelengths.", "Sunlight (AM1.5G) offers 5.3 mA/cm² above the band gap of 2.58 eV, of which a film 500 nm thick on a mirror, with no reflection at its front, absorbs 3.8 by direct transitions. With only the radiative loss of a perfect absorber with that gap, a film's efficiency would be 8.0%.", "In a magnet one shift for all transitions is crude, and those within an ion's own shell, which colour many such crystals, are missing. Local fields would lower the index and the absorption most for light polarised perpendicular to its layers. In our tests on four layered semiconductors, that index less the one within the layers was 0.2 to 0.6 too high, so a large birefringence may be half the real one, and a small one many times too small or of the wrong sign. With Np, spin–orbit coupling could lower the edge by anything from almost nothing to about 1.2 eV, and no value from this spectrum is corrected for that. If p, d or f levels of Np and I form a band edge, spin–orbit coupling mixes them, which can shrink the spread between polarisations. r²SCAN+rVV10 misplaces the f levels of Np, so the transitions from or to them are unreliable.", "The remaining notes are on the crystal's structure and ground state.", "The magnetic order is undecided, since the lowest states are too close to rank with confidence."]}, "run_times": {"this_property": ["HSE06 single point with band energies, 2 runs (6 atoms, 36 k-points, bands at 8 k-points, spin-polarised): 3.3 to 5.0 min each on 16 vCPUs (Intel Xeon).", "PBEsol+U single point, 2 runs (6 atoms, 16 k-points, spin-polarised): 11 s to 2.9 min each on 4 vCPUs (Intel Xeon).", "PBEsol+U search for the lowest filling of the orbitals (6 atoms, 16 k-points, spin-polarised, light settings): 2.8 min on 4 vCPUs (Intel Xeon).", "r²SCAN+rVV10 single point with independent-particle optics, 2 runs (6 atoms, 240 k-points, spin-polarised): 2.1 min (1 k-point for the optics, 26 empty bands) and 10 min (54 empty bands, k·p interpolation between the k-points) on 16 vCPUs (Intel Xeon).", "Together these used 5.9 vCPU-hours."]}}